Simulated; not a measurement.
{"material": "amorphous Al₅₆Hf₄₄ oxynitride with 26% N", "family": "amorphous high-κ oxides", "design": {"base": "Hf", "second": "Al", "second_percent": 56, "third": null, "third_percent": 0, "fourth": null, "fourth_percent": 0, "nitrogen": 26}, "nominal_atomic_percent": {"Al": 22.2, "Hf": 17.45, "N": 15.69, "O": 44.66}, "method": "One cell of this glass, which learned potentials quenched from the melt and DFT then relaxed. One cell's values scatter about the glass's. Springs kept the hot anions from pairing. So fast a quench leaves more disorder than a real glass has, and the composition may really crystallise or unmix. VASP then calculated the cells in r²SCAN+rVV10 at one k-point, without spin. A cell counts as relaxed if no force is over 0.15 eV/Å. A learned potential proposes how the ions follow a strain or a field, and directions in which it slides are pinned. That can leave one cell's modulus a fifth too high. The moduli are Voigt's averages, an upper bound. Neighbours are counted within 1.32 times the cation's usual distance to its three nearest anions, and their means are over the cations. The mean bond length averages each kind of bond's median. The formation energy is from the elements' crystals and molecules, whose runs had their own cutoff and k-meshes, with no correction. The electrons' responses are plain r²SCAN's. The spectrum is of independent electrons on a finer mesh, with the empty bands raised by HSE06's shift. Tauc's line is fitted where α is 30,000 to 200,000 per cm, and no gap is given where it ends well below the cells' lowest transitions. The index is at 633 nm, from ε∞ in a finite field, with that spectrum's dispersion.", "check_against_measurements": {"summary": "Against measurements on dense films and bulk glasses of oxides and oxynitrides, this method's mean error, and its root-mean-square error in a change, were: density 1% low and 5% (45 cases); Young's modulus 18% low and 21% (29 cases); index 1% high and 3% (34 cases); dielectric constant κ 3% low and 37% (76 cases); Tauc gap 13% low and 23% (31 cases, and 1 with no value). Over amorphous materials of all sorts, they were 1% high and 2% for 50 bond lengths, and 1% high and 13% for 53 coordination numbers. No formation energy or thermal conductivity was compared.", "properties": {"density": {"bar": "met", "least_change_taken_as_resolved": "12%"}, "Young's modulus": {"bar": "missed, with an error in a change of 21% (23% among films), against a bar of 11% and 64% for predicting no change", "least_change_taken_as_resolved": "26%"}, "refractive index": {"bar": "missed, with an error in a change of 4.1% among films, against a bar of 3.5% and 19% for predicting no change", "least_change_taken_as_resolved": "7%"}, "dielectric constant κ": {"bar": "missed, with an error in a change of 37% (45% among films), against a bar of 15% and 90% for predicting no change", "least_change_taken_as_resolved": "57%"}, "Tauc gap": {"bar": "missed, with an error in a change of 23%, against a bar of 9% and 39% for predicting no change", "least_change_taken_as_resolved": "26%"}, "mean bond length": {"bar": "missed, with an error in a change of 2.7% among films, against a bar of 2% and 22% for predicting no change", "least_change_taken_as_resolved": "4%"}, "mean coordination number": {"bar": "missed, with an error in a change of 13% (15% among films), against a bar of 10% and 69% for predicting no change", "least_change_taken_as_resolved": "17%"}}}, "atoms_in_the_cell": {"Al": 22, "Hf": 18, "N": 16, "O": 45}, "density_g_per_cm3": 6.667, "youngs_modulus_gpa": 138.08, "mean_coordination": 5.025, "mean_bond_length_angstrom": 1.98, "formation_energy_ev_per_atom": -2.898, "static_dielectric_constant": 16.786, "refractive_index": 2.058, "tauc_gap_ev": 4.273, "bulk_modulus_gpa": 123.769, "shear_modulus_gpa": 52.539, "electronic_dielectric_constant": 4.084, "hse06_gap_between_levels_at_gamma_ev": 4.055, "failures": [], "structure_from_the_learned_potential": {"cubic_cell_side_angstrom": 10.589, "positions_angstrom": {"Al": [[9.939, 10.301, 6.132], [7.81, 4.914, 7.999], [7.721, 7.629, 0.522], [10.304, 2.139, 1.996], [8.577, 9.779, 3.388], [1.782, 7.313, 4.587], [5.086, 2.787, 1.309], [7.941, 3.346, 0.391], [0.316, 2.723, 9.906], [0.975, 9.082, 9.469], [8.124, 5.655, 2.735], [7.866, 2.362, 6.699], [3.926, 5.052, 3.51], [4.61, 3.946, 8.422], [0.653, 6.463, 7.253], [2.601, 2.004, 1.734], [7.676, 2.694, 3.397], [2.925, 4.65, 6.091], [5.71, 8.737, 9.246], [4.554, 7.453, 5.942], [5.995, 1.362, 9.231], [9.801, 5.655, 9.814]], "Hf": [[0.531, 4.844, 3.558], [0.218, 2.989, 6.498], [3.672, 1.963, 5.536], [2.872, 1.667, 8.649], [5.222, 0.398, 3.121], [8.179, 0.258, 0.891], [2.355, 4.643, 0.576], [3.104, 8.011, 1.618], [1.387, 10.412, 3.943], [5.657, 10.248, 6.79], [3.457, 6.918, 8.679], [6.099, 7.894, 3.491], [5.446, 5.915, 0.442], [2.627, 9.449, 7.176], [8.756, 7.033, 5.47], [0.055, 7.82, 1.661], [6.142, 4.719, 5.56], [8.663, 8.321, 8.567]], "N": [[6.925, 6.717, 1.848], [3.774, 0.524, 7.069], [1.606, 7.689, 8.295], [9.434, 7.21, 0.071], [1.575, 8.485, 3.17], [4.352, 3.835, 4.926], [9.525, 2.122, 0.332], [2.294, 5.543, 4.334], [8.019, 8.239, 4.144], [3.534, 3.672, 1.994], [3.837, 5.145, 9.76], [7.018, 10.226, 2.475], [6.206, 4.15, 7.576], [3.294, 3.198, 7.332], [4.503, 8.383, 7.707], [5.187, 6.367, 4.515]], "O": [[10.104, 3.807, 4.764], [9.936, 10.285, 4.37], [8.928, 3.675, 7.335], [1.12, 10.138, 6.03], [4.531, 8.997, 2.593], [1.51, 8.773, 0.511], [7.329, 2.985, 5.102], [2.916, 8.137, 5.589], [9.535, 9.518, 1.832], [9.714, 6.344, 8.152], [6.781, 1.305, 7.631], [3.877, 5.943, 6.922], [9.948, 9.637, 9.181], [7.511, 9.251, 10.415], [0.526, 4.524, 10.007], [7.818, 5.474, 4.442], [8.242, 3.969, 2.167], [0.836, 2.195, 8.322], [3.237, 0.603, 3.942], [4.122, 6.245, 1.972], [0.268, 6.93, 5.535], [4.276, 7.864, 10.419], [8.323, 4.66, 9.77], [6.981, 9.1, 7.921], [1.236, 4.841, 6.894], [0.757, 3.6, 2.071], [1.602, 6.337, 1.365], [6.614, 7.075, 9.725], [7.519, 6.356, 6.905], [1.624, 2.181, 5.305], [8.882, 1.514, 2.853], [9.833, 6.27, 2.862], [5.533, 8.884, 5.283], [2.036, 10.352, 8.917], [4.17, 1.176, 1.459], [9.281, 8.763, 6.695], [5.23, 10.425, 9.296], [2.019, 2.452, 0.021], [6.101, 2.292, 2.7], [6.986, 1.754, 0.037], [9.363, 1.333, 6.461], [6.158, 4.061, 0.601], [1.151, 1.085, 2.327], [5.528, 0.913, 5.089], [4.638, 2.468, 9.528]]}}, "structure_relaxed_by_dft": {"cubic_cell_side_angstrom": 10.577, "positions_angstrom": {"Al": [[9.904, 10.275, 6.144], [7.814, 4.905, 7.991], [7.727, 7.657, 0.537], [10.287, 2.202, 1.993], [8.578, 9.782, 3.392], [1.764, 7.328, 4.591], [5.087, 2.787, 1.283], [7.925, 3.356, 0.39], [0.323, 2.727, 9.881], [0.977, 9.083, 9.473], [8.132, 5.657, 2.725], [7.832, 2.379, 6.719], [3.931, 5.047, 3.512], [4.599, 3.935, 8.388], [0.611, 6.433, 7.237], [2.63, 1.966, 1.733], [7.675, 2.701, 3.393], [2.925, 4.649, 6.078], [5.686, 8.714, 9.227], [4.562, 7.426, 5.952], [5.988, 1.356, 9.222], [9.788, 5.661, 9.797]], "Hf": [[0.524, 4.885, 3.56], [0.213, 2.94, 6.485], [3.684, 1.942, 5.503], [2.874, 1.656, 8.64], [5.232, 0.412, 3.082], [8.204, 0.3, 0.9], [2.336, 4.632, 0.601], [3.096, 8.002, 1.639], [1.368, 10.511, 4.001], [5.656, 10.221, 6.791], [3.433, 6.888, 8.677], [6.104, 7.906, 3.491], [5.448, 5.931, 0.451], [2.632, 9.425, 7.175], [8.719, 7.032, 5.497], [0.067, 7.846, 1.677], [6.161, 4.725, 5.57], [8.667, 8.357, 8.615]], "N": [[6.929, 6.717, 1.844], [3.764, 0.511, 7.037], [1.566, 7.659, 8.3], [9.442, 7.241, 0.046], [1.574, 8.523, 3.188], [4.346, 3.839, 4.931], [9.512, 2.142, 0.322], [2.298, 5.546, 4.335], [8.033, 8.233, 4.143], [3.521, 3.645, 2.003], [3.838, 5.12, 9.755], [7.018, 10.184, 2.482], [6.239, 4.048, 7.579], [3.265, 3.175, 7.301], [4.492, 8.355, 7.701], [5.182, 6.358, 4.509]], "O": [[10.14, 3.723, 4.709], [9.9, 10.339, 4.381], [8.95, 3.686, 7.302], [1.081, 10.026, 6.048], [4.535, 8.995, 2.591], [1.527, 8.762, 0.513], [7.329, 2.978, 5.099], [2.917, 8.083, 5.617], [9.531, 9.521, 1.836], [9.628, 6.334, 8.113], [6.778, 1.271, 7.626], [3.904, 5.898, 6.941], [9.954, 9.695, 9.183], [7.533, 9.274, 10.404], [0.541, 4.536, 9.969], [7.823, 5.463, 4.424], [8.24, 3.97, 2.16], [0.843, 2.177, 8.308], [3.248, 0.659, 3.844], [4.121, 6.225, 1.975], [0.238, 6.896, 5.513], [4.277, 7.832, 10.406], [8.316, 4.657, 9.755], [6.971, 9.068, 7.916], [1.211, 4.814, 6.865], [0.723, 3.682, 2.033], [1.611, 6.348, 1.383], [6.62, 7.09, 9.723], [7.406, 6.275, 6.845], [1.572, 1.961, 5.301], [8.855, 1.517, 2.8], [9.818, 6.295, 2.834], [5.529, 8.858, 5.283], [2.056, 10.326, 8.914], [4.199, 1.166, 1.399], [9.256, 8.736, 6.704], [5.219, 10.406, 9.269], [2.015, 2.445, 0.029], [6.102, 2.302, 2.687], [6.973, 1.763, 0.042], [9.329, 1.324, 6.491], [6.152, 4.075, 0.608], [1.13, 1.142, 2.332], [5.511, 0.905, 5.073], [4.628, 2.464, 9.508]]}}, "run_times": ["melt and quench on the learned potential PET-MAD-S 1.6 (with VASP's single points, to correct its pressure), 6 runs (101 to 103 atoms): 3,340 to 12,921 s each on 4 vCPUs (AMD EPYC).", "r²SCAN+rVV10 relaxation in VASP, 6 runs (101 to 103 atoms): 213 to 438 s each on 16 vCPUs (AMD EPYC, Intel Xeon).", "r²SCAN response to a field in VASP, 4 runs (101 to 103 atoms): 816 to 1,374 s each on 16 vCPUs (AMD EPYC, Intel Xeon).", "r²SCAN+rVV10 force constants in VASP, 4 runs (101 to 103 atoms): 492 to 740 s each on 16 vCPUs (AMD EPYC, Intel Xeon).", "r²SCAN+rVV10 elastic constants in VASP, 6 runs (101 to 103 atoms): 664 to 1,297 s each on 16 vCPUs (AMD EPYC, Intel Xeon).", "HSE06 levels in VASP, 4 runs (101 to 103 atoms): 119 to 224 s each on 16 vCPUs (AMD EPYC, Intel Xeon).", "r²SCAN optical spectrum in VASP, 4 runs (101 to 103 atoms): 470 to 726 s each on 16 vCPUs (AMD EPYC, Intel Xeon)."]}